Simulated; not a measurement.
{"formula": "Zr9Pt11", "space_group": "I4/m", "property": "surface energy and work function", "of": {"face": "(1 0 1)", "terminations": ["Pt, with Pt at 0.36 Å and Zr at 0.47 Å beneath it as cut", "Pt, with Zr at 0.11 Å and Pt at 0.65 Å beneath it as cut"]}, "method": {"name": "r²SCAN on a slab", "program": "dft", "known_error": "In our r²SCAN tests, work functions were 0.2 eV too low on average and up to 0.7 (37 faces of 16 crystals), and five elements' mean surface energies within 21% of measurement; compounds' are untested."}, "notes": ["The surface stress is rough: in our test on one face of a metal, it went from 0.8 to 1.9 N/m with the mesh and the thickness.", "The slab's two sides differ, so its energy and stress are their means, and any pair of numbers is in the order of the terminations.", "The slab is bare and stoichiometric. A learned potential (PET-OMat) chose its cut and starting positions, from which r²SCAN relaxed it, with its middle held. A reconstruction may have been missed, and no other thickness was tried.", "The values leave out spin–orbit coupling."], "caution": "Some of these results are doubtful; see the notes after them.", "values": {"mean_surface_energy_J_per_m2": 1.68, "work_function_eV": [3.91, 3.68], "mean_tensile_surface_stress_averaged_over_directions_N_per_m": 1.5, "outer_atoms_move_out_from_slab_middle_A": [{"Pt": -0.8}, {"Pt": -0.38}]}, "structure": {"cell": {"a": 10.433, "c": 6.813}, "sites": [["Zr", "2a", 0, 0, 0], ["Zr", "8h", 0.0951, 0.3076, 0], ["Zr", "8h", 0.2492, 0.5819, 0], ["Pt", "2b", 0, 0, 0.5], ["Pt", "4d", 0, 0.5, 0.25], ["Pt", "16i", 0.115, 0.7708, 0.2086]], "relaxed_in": "r²SCAN", "starting_structure": "a calculated one from the Materials Project", "slab": {"atoms": 40, "thickness_A": 11.4, "surface_cell": {"a": 8.13, "b": 8.13, "gamma": 79.9}}}, "ground_state": {"method": "r²SCAN", "program": "dft", "energy_above_hull_meV_per_atom": 98, "magnetic_order": "none"}, "notes_on_the_results": {"notes": ["Relaxed in the learned potential, the crystal itself gains a little by distorting, which may have lowered this surface energy by up to 0.15 J/m².", "The cut breaks 29.2 Zr–Pt (2.75 to 3.41 Å), 13.8 Pt–Pt (2.90 to 3.41 Å) and 9.2 Zr–Zr (3.28 to 3.46 Å) bonds per nm², for the two new faces together.", "Another cut of this face gives 1.68 J/m².", "Another cut of this face gives 1.69 J/m², as the mean of its two sides."]}, "run_times": {"this_property": ["The learned potential PET-OMat, first guess at the structure, which DFT may not use (20 atoms): 10 s on 4 vCPUs (AMD EPYC).", "The learned potential PET-OMat, screening and relaxations of candidate slabs, 4 runs (at most 112 atoms): from 1.9 min (1 face) to 9.2 min (14 faces) on 16 vCPUs (AMD EPYC), summing to 17 min.", "r²SCAN relaxation in a fixed cell, 7 runs (cell with vacuum): from 9.5 min (40 atoms, 24 k-points, 5 steps) to 3.5 h (80 atoms, 15 k-points, 12 steps) on 16 vCPUs, summing to 6.9 h.", "r²SCAN single point, 4 runs: from 4.2 min (40 atoms, 336 k-points) to 13 min (80 atoms, 28 k-points, cell with vacuum) on 32 vCPUs, summing to 29 min.", "r²SCAN single point, 7 runs: from 2.8 min (20 atoms, 700 k-points) to 6.9 min (40 atoms, 49 k-points, cell with vacuum) on 16 vCPUs, summing to 27 min.", "Together these used 138 vCPU-hours.", "These runs were for 7 cuts of its faces together."]}}